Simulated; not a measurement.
{"material": "P-6m2 WC(11-20) on P6₃/mmc Cr₂AlC(0001)", "family": "joints between two conductors", "design": {"substrate": "Cr2AlC", "film": "WC", "fit": 1}, "method": "One abrupt interface between two stoichiometric slabs in vacuum, at 0 K, with the film strained to the substrate. Indices are on the axes of each space group's standard setting. Each crystal was relaxed beforehand in r²SCAN+rVV10 in VASP. The learned potential PET-MAD ranked its faces and endings, and with D3 chose the arrangement, and but for magnetic metals and some other magnets set the film's thinning and inner displacements and each slab's far face, which DFT holds as they are. r²SCAN+rVV10 in our DFT code (PAW, 480 eV, dipole correction) relaxed up to 6 Å on each side of the interface, and the same atoms of each slab alone, for up to three pairs of endings. The values are those of the pair with the highest work of separation less the cost of its two cuts, which is the potential's less what the bare slabs gain in DFT.", "check_against_measurements": {"summary": "The works were compared with published values for 30 pairs. The 6 pairs of solid elements, whose values rest on estimated surface energies, were 0.27 J/m² off (root mean square), but the 24 of a metal on a carbide, nitride or boride, mostly measured as liquid drops and then raised by 28% (the median by which the solid metals' calculated surface energies exceed their liquids' measured surface tensions), were 1.3 J/m² too high on average, and their differences hardly beat predicting none (1.15 against 1.26 J/m²). The work functions of 41 faces, nearly all of elements, were 0.31 eV off, and 0.11 eV too low on average. Works between other compounds, and the distance, are unchecked. About a fifth of the library was added after this comparison: most of its magnets, ordered alloys and semimetals, every crystal of over 24 atoms, and those with Pr, Nd or a noble gas.", "properties": {"work of separation": {"bar": "missed, with an error in a change of 1.18 J/m², against a bar of 0.45 and 1.44 for predicting no change", "least_change_taken_as_resolved": "1.45 J/m²"}, "contact potential": {"bar": "missed, with an error in a change of 0.41 eV, against a bar of 0.30 and 0.82 for predicting no change", "least_change_taken_as_resolved": "0.45 eV"}}}, "warnings": ["Cr₂AlC is taken to have no magnetic order, and so has no spin here, whether or not r²SCAN would give it a moment.", "Nothing tests how far the two crystals would react in time, or whether this interface could be grown. Other faces, endings or oxygen contents can give very different values."], "substrate": {"formula": "Cr2AlC", "space_group": "P6_3/mmc", "lattice_lengths_A": [2.824, 2.824, 12.603], "face": "(0001)", "cells_in_the_ending": 1, "outer_planes_before_relaxing": "Cr, C at 1.1 Å, Cr at 2.1 Å", "on_the_relaxed_bare_face": "each element's outermost atom lies at a depth of 0.0 Å for Cr, 1.0 Å for C and 4.2 Å for Al", "bare_work_function_eV": 4.72}, "film": {"formula": "WC", "space_group": "P-6m2", "lattice_lengths_A": [2.905, 2.905, 2.833], "face": "(11-20)", "cells_in_the_ending": 1, "outer_planes_before_relaxing": "WC, WC at 1.5 Å, WC at 2.9 Å", "on_the_relaxed_bare_face": "each element's outermost atom lies at a depth of 0.0 Å for W and 0.0 Å for C", "note": "The lattice lengths are the unstrained crystal's, and the bare levels the strained film's.", "bare_work_function_eV": 4.74}, "fit": "2 cells of WC(11-20) on 4 of Cr₂AlC(0001), with [1-101] along [11-20], in 27.6 Å² and 64 atoms; the film is strained by −0.3% and −2.8% in the plane and +1.0% along its normal", "values": {"work_of_separation_J_per_m2": 5.78, "shortest_distance_across_A": 2.23, "contact_potential_eV": 0.02}, "standard_errors": {}, "definitions": {"work_of_separation_J_per_m2": "The energy to part the interface into two relaxed slabs, with the film still strained.", "shortest_distance_across_A": "The shortest distance between an atom of the substrate and one of the film.", "contact_potential_eV": "The film's work function less the substrate's, on the bare faces that join."}, "search": ["the learned potential PET-MAD, with D3's dispersion, relaxed 32 placings of 2 pairs of endings, and has a work of separation of 6.20 J/m² for this one", "Cr₂AlC ends, before relaxing and in one cell of its face, in Cr, C at 1.1 Å, Cr at 2.1 Å", "WC ends, before relaxing and in one cell of its face, in WC, WC at 1.5 Å, WC at 2.9 Å"], "other_endings": [], "bonding": "shortest distance across 2.23 Å (C–Cr, the film's atom first); contacts within 1.17 times their covalent radii and 0.7 Å of both atoms' shortest: C–Cr 21.7 per nm² at 2.23–2.44 Å, W–Cr 14.5 per nm² at 2.53 Å", "structure": {"cell_A": [[5.648, 0.0, 0.0], [-2.824, 4.892, 0.0], [0.0, 0.0, 35.84]], "symbols": "Al Cr C Cr Al Cr C Cr Al Cr C Cr Al Cr C Cr Al Cr C Cr Al Cr C Cr Al Cr C Cr Al Cr C Cr W C W C W C W C W C W C W C W C W C W C W C W C W C W C W C W C", "substrate_atoms": 32, "positions_from_the_learned_potential_A": [[-0.0, 1.64, 6.59], [1.41, 0.82, 8.77], [-0.0, 0.0, 9.82], [0.0, 1.63, 10.91], [1.41, 0.82, 12.99], [0.06, 1.67, 15.1], [0.03, 0.01, 16.08], [1.32, 0.76, 17.5], [-1.42, 4.08, 6.59], [-0.0, 3.26, 8.77], [-1.41, 2.45, 9.82], [-1.41, 4.08, 10.91], [0.0, 3.26, 12.99], [-1.35, 4.11, 15.1], [-1.38, 2.46, 16.08], [-0.09, 3.21, 17.5], [2.82, 1.64, 6.59], [4.24, 0.82, 8.77], [2.82, 0.0, 9.82], [2.83, 1.63, 10.91], [4.23, 0.81, 13.01], [2.77, 1.6, 15.13], [-0.02, 4.88, 16.25], [4.26, 0.83, 17.1], [1.41, 4.08, 6.59], [2.82, 3.26, 8.77], [1.41, 2.45, 9.82], [1.41, 4.08, 10.91], [2.82, 3.26, 13.01], [1.36, 4.04, 15.13], [1.39, 2.43, 16.25], [2.85, 3.27, 17.1], [0.01, 3.26, 29.25], [3.38, 0.32, 29.2], [2.05, 4.44, 27.91], [-1.47, 4.04, 27.88], [-0.07, 3.22, 26.4], [3.48, 0.37, 26.41], [2.06, 4.44, 24.94], [-1.46, 4.04, 24.94], [-0.06, 3.22, 23.46], [3.48, 0.37, 23.48], [2.06, 4.45, 22.02], [-1.46, 4.05, 21.99], [-0.05, 3.23, 20.49], [3.47, 0.37, 20.57], [2.1, 4.47, 19.2], [-1.44, 4.05, 18.95], [1.42, 0.81, 29.25], [1.97, 2.76, 29.2], [3.46, 2.0, 27.91], [-0.06, 1.59, 27.88], [1.35, 0.77, 26.4], [2.07, 2.82, 26.41], [3.47, 2.0, 24.94], [-0.05, 1.6, 24.94], [1.35, 0.78, 23.46], [2.07, 2.82, 23.48], [3.47, 2.0, 22.02], [-0.04, 1.6, 21.99], [1.36, 0.78, 20.49], [2.06, 2.82, 20.57], [3.52, 2.03, 19.2], [-0.03, 1.61, 18.95]], "relaxed_positions_A": [[-0.0, 1.64, 6.59], [1.41, 0.82, 8.77], [-0.0, 0.0, 9.82], [0.0, 1.63, 10.91], [1.42, 0.82, 12.98], [0.06, 1.66, 15.09], [0.03, 0.02, 16.07], [1.33, 0.76, 17.43], [-1.42, 4.08, 6.59], [-0.0, 3.26, 8.77], [-1.41, 2.45, 9.82], [-1.41, 4.08, 10.91], [0.01, 3.27, 12.98], [-1.35, 4.11, 15.09], [-1.39, 2.46, 16.07], [-0.08, 3.21, 17.43], [2.82, 1.64, 6.59], [4.24, 0.82, 8.77], [2.82, 0.0, 9.82], [2.83, 1.63, 10.91], [4.23, 0.81, 12.99], [2.78, 1.61, 15.09], [-0.01, 4.88, 16.23], [4.26, 0.83, 17.09], [1.41, 4.08, 6.59], [2.82, 3.26, 8.77], [1.41, 2.45, 9.82], [1.41, 4.08, 10.91], [2.82, 3.26, 12.99], [1.37, 4.05, 15.09], [1.4, 2.44, 16.23], [2.85, 3.28, 17.09], [0.03, 3.28, 29.24], [3.4, 0.33, 29.2], [2.07, 4.46, 27.9], [-1.45, 4.06, 27.88], [-0.05, 3.23, 26.4], [3.5, 0.39, 26.4], [2.08, 4.46, 24.94], [-1.44, 4.06, 24.94], [-0.04, 3.24, 23.46], [3.5, 0.39, 23.47], [2.08, 4.46, 22.02], [-1.44, 4.06, 21.98], [-0.05, 3.23, 20.48], [3.48, 0.38, 20.56], [2.1, 4.47, 19.19], [-1.45, 4.05, 18.97], [1.44, 0.83, 29.24], [1.99, 2.78, 29.2], [3.48, 2.01, 27.9], [-0.04, 1.61, 27.88], [1.37, 0.79, 26.4], [2.09, 2.83, 26.4], [3.49, 2.01, 24.94], [-0.03, 1.61, 24.94], [1.37, 0.79, 23.46], [2.08, 2.83, 23.47], [3.49, 2.01, 22.02], [-0.02, 1.62, 21.98], [1.36, 0.78, 20.48], [2.07, 2.83, 20.56], [3.51, 2.03, 19.19], [-0.04, 1.61, 18.97]], "largest_force_eV_per_A": 0.073}, "run_times": ["structure search with the learned potential PET-MAD and D3 (64 atoms): 122 s on 16 vCPUs (Intel Xeon).", "r²SCAN+rVV10 relaxation of a slab in our DFT code, 3 runs (32 to 64 atoms): 50 to 98 s each on 16 vCPUs (Intel Xeon).", "r²SCAN+rVV10 single point of a slab in our DFT code, 3 runs (32 to 64 atoms): 45 to 104 s each on 16 vCPUs (AMD EPYC, Intel Xeon)."]}